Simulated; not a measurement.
{"formula": "TaNbO4", "space_group": "C2/m", "property": "relaxed structure and formation energy", "method": {"name": "r²SCAN", "program": "dft", "known_error": "On oxides and halides in our tests, it missed measured formation enthalpies by 0.07 eV per atom and volumes by 1% on average. Its competing phases and elements may have used any of our builds. Put on one zero, their energies agreed within 0.13 meV per atom in nine of ten, but about one magnetic run in fifty ended in another state."}, "notes": ["A learned potential took the relaxation's first steps, and DFT finished it. No distortion of lower symmetry was looked for, except any that an order of spins or orbitals brings, so the crystal may be unstable against one.", "The values with spin–orbit coupling rest on a further run, with no atom moved. All the others leave it out.", "The hull is built from a list of measured and predicted phases of these elements, in the same method. Most of those were relaxed by a learned potential and then loosely by DFT, which in a few left the potential's cell as it was.", "In our tests the cohesive energies of 22 transition metals missed by 0.4 eV per atom on average, and a compound carries its elements' errors in proportion.", "A label such as O1 counts that element's sites, in the structure's order.", "The formation energy is relative to bcc Ta, bcc Nb and O₂ molecules."], "caution": "Some of these results are doubtful; see the notes after them.", "values": {"formation_energy_eV_per_atom": -2.823, "energy_above_hull_meV_per_atom": 58, "cohesive_energy_eV_per_atom": 7.11, "band_gap_eV": 0.28, "gap_is_direct": false, "least_direct_gap_eV": 0.63, "density_g_per_cm3": 6.9, "volume_Å3_per_atom": 13.55, "magnetic_order": "none", "formation_energy_with_spin_orbit_eV_per_atom": -2.82, "band_gap_with_spin_orbit_eV": 0.28, "least_direct_gap_with_spin_orbit_eV": 0.63, "dimensions_of_bonding": 3, "is_polar": false, "nearest_neighbours_Å": {"Ta–O": 1.78, "Nb–O": 2.05}, "neighbours": {"Ta": "6 O (5 at 1.78 to 2.05 and 1 at 2.48 Å) [TaO₆ octahedron, uneven bonds, angles 76 to 104°]", "Nb": "6 O at 2.05 to 2.37 Å and 1 Nb at 2.50 Å [NbO₆ octahedron, uneven bonds, angles 71 to 109°]", "O1": "1 Ta at 1.91 Å and 2 Nb at 2.06 and 2.12 Å", "O2": "1 Ta at 1.78 Å and 1 Nb at 2.12 Å (Ta–O–Nb 174°)", "O3": "3 Ta (2 at 2.02 and 1 at 2.48 Å, the nearest two 147° apart) and 1 Nb at 2.37 Å", "O4": "2 Nb at 2.05 Å and 1 Ta at 2.05 Å"}, "shortest_distances_of_other_pairs_Å": {"Ta–Nb": 3.34, "Ta–Ta": 3.55}, "lowest_mixture_of_other_formulas": [{"formula": "Ta2O5", "space_group": "C2/c", "share_of_atoms": 0.583, "formation_energy_eV_per_atom": -3.09, "structure_is_by_analogy": true}, {"formula": "Nb2O3", "space_group": "R-3", "share_of_atoms": 0.417, "formation_energy_eV_per_atom": -2.586, "structure_is_by_analogy": true}], "energy_above_that_mixture_meV_per_atom": 58}, "structure": {"cell": {"a": 13.19, "b": 3.872, "c": 6.874, "beta": 112.17}, "sites": [["Ta", "4i", 0.1939, 0, 0.267], ["Nb", "4i", 0.088, 0, 0.6561], ["O", "4i", 0.0657, 0, 0.3334], ["O", "4i", 0.1378, 0, 0.9872], ["O", "4i", 0.2678, 0, 0.6558], ["O", "4i", 0.359, 0, 0.3294]], "relaxed_in": "r²SCAN", "before_relaxation": {"source": "a calculated one from the Open Quantum Materials Database", "space_group": "C2/m", "cell": {"a": 13.225, "b": 3.879, "c": 6.829, "beta": 111.5}, "sites": [["Ta", "4i", 0.1939, 0, 0.2695], ["Nb", "4i", 0.0895, 0, 0.6566], ["O", "4i", 0.0627, 0, 0.3272], ["O", "4i", 0.141, 0, 0.9871], ["O", "4i", 0.2678, 0, 0.6535], ["O", "4i", 0.3596, 0, 0.3331]]}}, "notes_on_the_results": {"notes": ["With a gap as narrow as this crystal's, r²SCAN can put the wrong valley lowest, as it does in Ge.", "Through its 6 O, Ta shares edges with 2 Ta and 3 Nb, and corners with 2 Ta (Ta–O–Ta 147°) and 2 Nb. Through its 6 O, Nb shares edges with 3 Ta and 1 Nb, and corners with 2 Ta and 2 Nb (Nb–O–Nb 142°).", "Another structure of this formula, one built by analogy with a form of NbVO₄, in space group Cmmm, lies 39 meV per atom above the crystal.", "Not all of this formula's structures in our list were calculated, and another may lie nearer to the crystal in energy than the one that is 39 meV per atom higher.", "The relaxed crystal is itself among the listed phases, one from OQMD.", "No lower state came from starting with parallel or opposed spins.", "The band gap is indirect, from a point near k = (0, 0.18, 0.5) to the zone-boundary point k = (1, 0, 0). The least direct gap lies at the zone-boundary point k = (1, 0, 0). Here k is in the reciprocal axes of the conventional cell.", "In r²SCAN, a gap as narrow as this crystal's is often half the real one, or less."]}, "run_times": {"relaxation_and_ground_state": ["The learned potential PET-MAD, first guess at the structure, which DFT may not use (12 atoms): 9 s on 4 vCPUs (Intel Xeon).", "r²SCAN single point, 7 runs (12 atoms): from 7 s (60 k-points, spin-polarised) to 29 s (80 k-points, spin-polarised, light settings) on 4 vCPUs, summing to 83 s.", "r²SCAN relaxation (12 atoms, 120 k-points, 8 steps): 36 s on 4 vCPUs (Intel Xeon Platinum 8259CL).", "r²SCAN single point with band energies, 2 runs (12 atoms, 144 k-points): 8 s (bands at 25 k-points) and 16 s (bands at 216 k-points) on 4 vCPUs.", "r²SCAN+SOC single point with band energies (12 atoms, 80 k-points, bands at 13 k-points): 24 s on 4 vCPUs (AMD EPYC 9R45).", "Together these used 12 vCPU-minutes."]}}